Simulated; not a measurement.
{"formula": "Ta14Pt", "space_group": "P4_2/mnm", "property": "plasma frequency and Fermi velocity", "method": {"name": "r²SCAN", "program": "The DFT code and BoltzTraP2 26.3.1", "known_error": "In our tests on 28 metals, its plasma frequencies missed the measured ones by 13% in the median and were mostly too high, most of all in the magnets Fe and FeSn, at 1.7 and 2.6 times the measured."}, "notes": ["BoltzTraP2 interpolated the bands from 1755 irreducible k-points. The sums over the Fermi surface are at 300 K, without spin–orbit coupling. The plasma frequency is Drude's, unscreened. All electrons are taken to have one mean free path λ, which isn't calculated. Correlations that make electrons heavier are left out."], "values": {"plasma_frequency_eV": 1.83, "rms_fermi_velocity_1e5_m_per_s": 1.94, "resistivity_times_mean_free_path_1e-16_ohm_m2": 31.5, "lowest_plasma_frequency_eV": 1.63, "highest_plasma_frequency_eV": 1.92, "resistivity_times_mean_free_path_along_best_axis_1e-16_ohm_m2": 29.6, "resistivity_times_mean_free_path_along_worst_axis_1e-16_ohm_m2": 36.1}, "structure": {"cell": {"a": 10.135, "c": 5.299}, "sites": [["Ta", "4f", 0.398, 0.398, 0], ["Ta", "8i", 0.0661, 0.7418, 0], ["Ta", "8i", 0.1305, 0.4642, 0], ["Ta", "8j", 0.1838, 0.1838, 0.2528], ["Pt", "2a", 0, 0, 0]], "relaxed_in": "r²SCAN", "starting_structure": "a calculated one from the Alexandria database"}, "ground_state": {"method": "r²SCAN", "program": "dft", "energy_above_hull_meV_per_atom": 11, "magnetic_order": "none"}, "notes_on_the_results": {"notes": ["The plasma frequency is 1.92 eV in the ab plane and 1.63 along c, with a root mean square of 1.83. On their own k-mesh, these sums have 0.62 states per eV and atom at the Fermi level.", "The resistivity times λ is 29.6 × 10⁻¹⁶ Ω m² in the ab plane and 36.1 along c, with a harmonic mean of 31.5."]}, "run_times": {"this_property": ["r²SCAN single point with band energies, 15 runs (30 atoms, 80 k-points): from 32 s (bands at 27 k-points) to 4.4 min (bands at 320 k-points) on 16 vCPUs (Intel Xeon), summing to 35 min.", "BoltzTraP2, band interpolation and Boltzmann transport, 6 runs (30 atoms, 18 bands): from 3 s (27 irreducible k-points) to 31 s (1,755 irreducible k-points) on 4 vCPUs (Intel Xeon), summing to 55 s.", "Together these used 9.3 vCPU-hours."]}}